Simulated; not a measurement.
{"formula": "KZnPO4", "space_group": "Pna2_1", "property": "surface energy and band edges", "of": {"face": "(1 0 0)", "termination": "half a plane of K, with O at 0.23 Å, Zn at 1.65 Å, PO at 1.79 Å, 2 O at 1.99 Å, 2 O at 2.22 Å, PO at 2.42 Å, Zn at 2.56 Å, O at 3.98 Å, 2 K at 4.23 Å and O at 4.49 Å beneath it as cut"}, "method": {"name": "r²SCAN on a slab, with HSE06 for the band edges that are marked so", "program": "dft", "known_error": "In our tests on ten faces, ionisation energies were on average 0.4 eV off in HSE06 and 0.8 in r²SCAN, and up to 1.1 and 1.7 too low (MgO), and seven faces' affinities 0.3 and 0.4 eV off on average, and up to 0.9 and 1.2; the surface energy is untested."}, "notes": ["The band edges are the crystal's own, and leave out the face's states in the gap.", "The cut leaves half of one plane on each side, and a face that ends in a whole plane can have very different values.", "The cut breaks 16.8 K–O (2.75 to 3.10 Å) and 4.2 Zn–O (1.94 Å) bonds per nm², for the two new faces together.", "The slab is bare and stoichiometric. A learned potential (PET-OMat) chose its cut and starting positions, from which r²SCAN relaxed it, with its middle held. A reconstruction may have been missed.", "The remaining notes are on the crystal's structure and ground state.", "A real form can lie above another if it is made at high pressure or temperature. DFT can also misrank two forms, as r²SCAN puts rutile above anatase, and hcp Co above bcc.", "The gap in r²SCAN is typically 20 to 30% too narrow, by our tests."], "caution": "Some of these results are doubtful; see the notes after them.", "values": {"surface_energy_J_per_m2": 0.55, "ionisation_energy_eV": 5.9, "electron_affinity_eV": 1.13, "ionisation_energy_hse06_eV": 6.79, "electron_affinity_hse06_eV": 0.75, "gap_at_face_eV": 4.55, "empty_surface_states_below_conduction_bottom_eV": 0.22, "tensile_surface_stress_averaged_over_directions_N_per_m": 0.1, "outer_atoms_move_out_from_slab_middle_A": {"K": -0.25}}, "structure": {"cell": {"a": 8.513, "b": 8.991, "c": 5.305}, "sites": [["K", "4a", 0.0029, 0.236, 0], ["Zn", "4a", 0.1965, 0.5845, 0.0092], ["P", "4a", 0.2087, 0.4238, 0.506], ["O", "4a", 0.0303, 0.4214, 0.48], ["O", "4a", 0.2178, 0.9366, 0.7398], ["O", "4a", 0.235, 0.7815, 0.1404], ["O", "4a", 0.2375, 0.0592, 0.1637]], "relaxed_in": "r²SCAN", "starting_structure": "a calculated one from the Materials Project", "slab": {"atoms": 84, "thickness_A": 25.5, "surface_cell": {"a": 5.3, "b": 8.99, "gamma": 90.0}}}, "ground_state": {"method": "r²SCAN", "program": "dft", "energy_above_hull_meV_per_atom": 10, "magnetic_order": "none"}, "notes_on_the_results": {"notes": ["Relaxed in a learned potential, the crystal itself gains a little by distorting, which may have lowered this surface energy by up to 0.05 J/m².", "The lowest of the face's empty states lies only 1.35 eV under the vacuum level, and so may reach well outside the face.", "Another cut of this face, which the learned potential puts about as low or lower, wasn't calculated to the end or failed a check.", "The remaining notes are on the crystal's structure and ground state.", "The crystal lies 10 meV per atom above another structure of this formula, one from the Materials Project in space group P6_3."]}, "run_times": {"this_property": ["The learned potential PET-OMat, first guess at the structure, which DFT may not use (28 atoms): 12 s on 4 vCPUs (Intel Xeon).", "The learned potential PET-OMat, screening and relaxations of candidate slabs, 3 runs (at most 128 atoms): from 4.0 min (1 face) to 17 min (13 faces) on 16 vCPUs (Intel Xeon), summing to 28 min.", "r²SCAN relaxation in a fixed cell, 8 runs (8 k-points, cell with vacuum): from 23 s (56 atoms, 6 steps) to 1.8 min (84 atoms, 8 steps) on 16 vCPUs (AMD EPYC), summing to 7.0 min.", "r²SCAN single point, 9 runs (cell with vacuum): from 10 s (56 atoms, 6 k-points) to 43 s (84 atoms, 12 k-points) on 16 vCPUs (AMD EPYC), summing to 4.2 min.", "r²SCAN single point, 3 runs (28 atoms): from 47 s to 51 s (both of those: 36 k-points) on 4 vCPUs (Intel Xeon), summing to 2.5 min.", "r²SCAN single point with band energies, 4 runs (84 atoms, cell with vacuum): from 68 s (8 k-points, bands at 18 k-points) to 3.2 min (12 k-points, bands at 29 k-points) on 16 vCPUs, summing to 7.5 min.", "r²SCAN single point with band energies (28 atoms, 16 k-points, bands at 1 k-point): 11 s on 4 vCPUs (AMD EPYC).", "HSE06 single point with band energies (28 atoms, 16 k-points, bands at 2 k-points): 61 s on 16 vCPUs (AMD EPYC).", "HSE06 single point (56 atoms, 6 k-points, cell with vacuum): 77 s on 16 vCPUs (AMD EPYC).", "Together these used 13 vCPU-hours.", "These runs were for 4 cuts of its faces together."]}}